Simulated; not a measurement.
{"reaction": "Zr(NHMe)(OMe)3 → Zr(OMe)3 + NHMe", "what": "Loss of NHMe from trimethoxo(methylamido)zirconium as a radical, in the gas", "ligands": {"NHMe": "methylamido", "OMe": "methoxo"}, "about": "Each species is calculated as one uncharged molecule in vacuum, in its lowest form found, whatever its form in a real solid, liquid or vapour. Molecules are chosen to fill series, and some have never been made.", "series": ["Loss of NHMe from M(NHMe)(OMe)3 as a radical, in the gas", "Loss of X from Zr(OMe)3X as a radical, in the gas", "Loss of NHMe from Zr(NHMe)Z3 as a radical, in the gas"], "method": {"program": "The DFT code, in Gaussian basis sets, with all electrons and scalar relativity (X2C).", "structures": "Shapes, conformers and spins were searched with the learned potential OrbMol-v2. The lowest few of each spin were then relaxed in PBE0-D3(BJ), which also gave the harmonic vibrations. That used x2c-TZVPPall on C and H, and the energies' basis on other atoms.", "energies": "Single points on those structures, each with a search for lower electronic states, in x2c-TZVPPall (quadruple zeta from K on) with added diffuse functions, and with no counterpoise correction. Open shells are unrestricted, and so is a singlet where that lowers it. Each species has the spin that is lowest in ωB97M-V, which is the main method. ωB97M(2) is a double hybrid. Its second-order term can fail badly for a partly filled d shell, above all in the first row.", "CCSD(T)": "On restricted Hartree–Fock orbitals, in x2c-TZVPPall, plus MP2's change on going to x2c-QZVPPall with added diffuse functions. Hf to Hg instead have cc-pwCVTZ-PP and cc-pwCVQZ-PP, with core potentials. The valence is correlated, with any shells just under it, and the rest is frozen. It isn't extrapolated to a complete basis.", "thermal_terms": "An ideal gas at 1 bar, of rigid rotors with PBE0-D3(BJ)'s unscaled harmonic vibrations. The entropy of modes under about 100 cm⁻¹ is damped by Grimme's formula. Only one conformer counts, so entropies and free energies of floppy molecules are rough. All the methods share these terms, and the spin–orbit shift.", "charges_and_bond_orders": "Intrinsic charges and spin populations come from the DFT code's own form of intrinsic atomic orbitals, and bond orders are Wiberg–Mayer indices in similar orbitals.", "spin_orbit_coupling": "Its shift is that of self-consistent two-component PBE0, in a triple-zeta basis with spin–orbit core potentials on heavy atoms. A light degenerate radical has its first-order lowering instead, and a free F, Cl or Br atom has its hydride's shift plus that lowering (an atom's from the DFT code's built-in PBE atom)."}, "check_against_measurements": "This reaction counts as unchecked, as the check had too few cases like it. On 30 measured transition metals' bond enthalpies (nearly all to F, Cl or methyl, and none of them to Zr or Hf), ωB97M-V is off by a mean of 18 kJ/mol (4.8%), and passes the marks that were set beforehand.", "check_of_the_search": "Of 139 random reactions that were searched again, with 2.5 times the effort and other random starts, 0 of 263 species and 2 of 32 saddles came out over 4 kJ/mol lower. The largest fall in a barrier was 41 kJ/mol (13%). The reaction enthalpies moved by a mean of 0.1 kJ/mol (0.04%). That leaves out 1 whose repeat hadn't ended.", "products_less_reactants": {"enthalpy_at_298_K_kJ_per_mol": {"ωB97M-V": 374.0, "PBE0-D3(BJ)": 360.7, "r²SCAN-D4": 351.2, "ωB97M(2)": 374.5, "CCSD(T)": 375.3}, "agreement": "The 5 values agree on its sign. They span 24 kJ/mol, or 6% of ωB97M-V's.", "its_parts_kJ_per_mol": {"ωB97M-V electronic energy": 384.3, "spin–orbit shift": 0.0, "PBE0-D3(BJ) zero-point energy": -11.1, "heating to 298 K": 0.8}, "PBE0-D3(BJ)_entropy_at_298_K_J_per_mol_K": 170, "ωB97M-V_Gibbs_energy_at_1_bar_kJ_per_mol": {"298 K": 323, "500 K": 286, "700 K": 249}, "D3(BJ)_dispersion's_part_of_PBE0's_value_kJ_per_mol": 10.5}, "the_broken_bond_in_PBE0-D3(BJ)": {"ligand": "NHMe", "distances_Å": {"Zr–N": 2.045}, "bond_order": 0.96, "relaxed_force_constant_N_per_m": 289, "ligand's_intrinsic_charge_e": -0.37, "ligand's_Bader_charge_e": -0.6, "electronic_energy_to_part_the_unrelaxed_fragments_kJ_per_mol": 398, "their_relaxation_afterwards_kJ_per_mol": {"the rest": -25, "the ligand": -3}}, "ceilings_on_the_rate": {"method": "A rough ceiling, as no path was searched: the equilibrium constant, times the rate at which the two products would rejoin if every collision of hard spheres 5 Å across did so, and at most kT/h. A barrier to rejoining, a change of spin or the need to line up makes the real rate lower, perhaps by powers of ten. It's the forward rate alone, in the high-pressure limit, so a small molecule at a reactor's pressure can be far slower, and a surface far faster. The rates aren't checked against measurements, and an error of 10 kJ/mol changes one 8-fold at 300 °C. The methods share their entropies, whose error can be tenfold too, and isn't in the spread.", "200 °C": {"log10_of_the_rate_per_s": {"ωB97M-V": -22.3, "PBE0-D3(BJ)": -20.8, "r²SCAN-D4": -19.7, "ωB97M(2)": -22.3, "CCSD(T)": -22.4}, "spread_across_methods_in_powers_of_ten": 2.7, "in_ωB97M-V": {"set_by": "the products' parting", "ΔH_kJ_per_mol": 372, "log10_of_the_prefactor_of_exp(−ΔH/RT)_per_s": 18.8}}, "300 °C": {"log10_of_the_rate_per_s": {"ωB97M-V": -15.0, "PBE0-D3(BJ)": -13.8, "r²SCAN-D4": -12.9, "ωB97M(2)": -15.1, "CCSD(T)": -15.1}, "spread_across_methods_in_powers_of_ten": 2.2, "in_ωB97M-V": {"set_by": "the products' parting", "ΔH_kJ_per_mol": 371, "log10_of_the_prefactor_of_exp(−ΔH/RT)_per_s": 18.8}}, "400 °C": {"log10_of_the_rate_per_s": {"ωB97M-V": -9.9, "PBE0-D3(BJ)": -8.9, "r²SCAN-D4": -8.1, "ωB97M(2)": -10.0, "CCSD(T)": -10.0}, "spread_across_methods_in_powers_of_ten": 1.9, "in_ωB97M-V": {"set_by": "the products' parting", "ΔH_kJ_per_mol": 370, "log10_of_the_prefactor_of_exp(−ΔH/RT)_per_s": 18.8}}}, "species": [{"species": "Zr(NHMe)(OMe)3", "name": "trimethoxo(methylamido)zirconium", "formula": "C4H13NO3Zr", "spin": "singlet", "starts_relaxed": {"by the learned potential": 32, "by DFT, until clearly higher": 1}, "in_PBE0-D3(BJ)": {"bonds_to_the_centre": [{"ligand": "NHMe", "count": 1, "distances_Å": {"Zr–N": 2.045}, "bond_order": 0.96, "relaxed_force_constant_N_per_m": 289, "ligand's_intrinsic_charge_e": -0.37}, {"ligand": "OMe", "count": 3, "distances_Å": {"Zr–O": 1.925}, "bond_order": 0.98, "relaxed_force_constant_N_per_m": 367, "ligand's_intrinsic_charge_e": -0.39}], "angles_degrees": {"N–Zr–O": [106, 108, 109], "O–Zr–O": [108, 111, 114]}, "centre's_charge_e": {"intrinsic": 1.57, "Bader": 2.59}, "dipole_moment_D": 0.31, "highest_filled_level_eV": -6.23, "orbital_gap_eV": 5.91, "zero_point_energy_kJ_per_mol": 464.3, "entropy_at_298_K_J_per_mol_K": 545, "strongest_harmonic_infrared_bands_[cm⁻¹,km/mol]": [[522, 304], [558, 160], [1210, 1367], [2995, 282], [3002, 210]], "atoms_Å": "Zr 0.000 0.000 0.000; C -2.140 1.293 1.892; N -0.756 1.181 1.489; H -2.309 0.969 2.927; H -2.768 0.659 1.259; H -2.528 2.314 1.795; H -0.156 1.771 2.049; C 3.188 0.649 -0.520; O 1.849 0.502 -0.186; H 3.656 1.412 0.110; H 3.733 -0.290 -0.378; H 3.300 0.957 -1.565; C -1.801 0.457 -2.743; O -1.051 0.298 -1.589; H -1.163 0.730 -3.590; H -2.326 -0.470 -2.999; H -2.549 1.247 -2.614; C -0.391 -3.129 1.000; O -0.178 -1.857 0.498; H -1.132 -3.667 0.399; H 0.537 -3.711 0.992; H -0.756 -3.089 2.033"}}, {"species": "Zr(OMe)3", "name": "trimethoxozirconium", "formula": "C3H9O3Zr", "spin": "doublet", "⟨S²⟩_in_ωB97M-V": 0.751, "starts_relaxed": {"by the learned potential": 32, "by DFT, until clearly higher": 1}, "in_PBE0-D3(BJ)": {"bonds_to_the_centre": [{"ligand": "OMe", "count": 3, "distances_Å": {"Zr–O": 1.922}, "bond_order": 0.99, "relaxed_force_constant_N_per_m": 376, "ligand's_intrinsic_charge_e": -0.39}], "angles_degrees": {"O–Zr–O": [120]}, "centre's_charge_e": {"intrinsic": 1.18, "Bader": 2.04}, "centre's_intrinsic_spin_population": 1.05, "dipole_moment_D": 0.02, "highest_filled_level_eV": -4.37, "orbital_gap_eV": 3.2, "zero_point_energy_kJ_per_mol": 324.6, "entropy_at_298_K_J_per_mol_K": 470, "strongest_harmonic_infrared_bands_[cm⁻¹,km/mol]": [[526, 232], [1181, 38], [1207, 1422], [3007, 354], [3076, 207]], "atoms_Å": "Zr 0.000 0.000 0.000; C -3.122 -0.926 0.592; O -1.811 -0.550 0.332; H -3.511 -0.404 1.472; H -3.182 -2.003 0.779; H -3.768 -0.691 -0.260; C 1.461 -0.836 -2.849; O 0.862 -0.477 -1.650; H 1.580 0.039 -3.496; H 0.855 -1.576 -3.383; H 2.452 -1.267 -2.674; C 1.647 1.797 2.238; O 0.945 1.039 1.312; H 1.871 1.204 3.130; H 1.061 2.669 2.547; H 2.593 2.152 1.817"}}, {"species": "NHMe", "name": "methylaminyl radical", "formula": "CH4N", "smiles": "C[NH]", "spin": "doublet", "⟨S²⟩_in_ωB97M-V": 0.754}], "run_times": ["search over shapes, conformers and spins, with the learned potential OrbMol-v2, 3 runs (6 to 22 atoms): 15 to 166 s each on 4 vCPUs (AMD EPYC).", "PBE0-D3(BJ) relaxations and vibrations, in the DFT code, 2 runs (16 to 22 atoms): 295 to 334 s each on 8 vCPUs (AMD EPYC).", "single points in four functionals, with PBE0's charges and bond orders, in the DFT code, 2 runs (16 to 22 atoms): 196 to 209 s each on 8 vCPUs (AMD EPYC).", "PBE0-D3(BJ) relaxations and vibrations, in the DFT code (6 atoms): 23 s on 4 vCPUs (AMD EPYC).", "single points in four functionals, with PBE0's charges and bond orders, in the DFT code (6 atoms): 20 s on 4 vCPUs (AMD EPYC).", "PBE0 single points without and with spin–orbit coupling, in the DFT code (22 atoms): 19 s on 8 vCPUs (AMD EPYC).", "CCSD(T) in a triple-zeta basis, and MP2 in a quadruple-zeta one, in the DFT code, 2 runs (16 to 22 atoms): 729 to 980 s each on 32 vCPUs (AMD EPYC).", "PBE0 single points without and with spin–orbit coupling, in the DFT code, 2 runs (6 to 16 atoms): 8 to 193 s each on 4 vCPUs (AMD EPYC).", "CCSD(T) in a triple-zeta basis, and MP2 in a quadruple-zeta one, in the DFT code, in which at least one calculation stopped for want of memory (16 atoms): 143 s on 16 vCPUs (AMD EPYC).", "CCSD(T) in a triple-zeta basis, and MP2 in a quadruple-zeta one, in the DFT code (6 atoms): 11 s on 4 vCPUs (AMD EPYC).", "PBE0-D3(BJ) single points of the two unrelaxed fragments, in the DFT code (16 atoms): 11 s on 8 vCPUs (AMD EPYC)."]}